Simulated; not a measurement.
{"formula": "MgZnO2", "space_group": "P3m1", "property": "Seebeck coefficient against doping and temperature", "of": {"carriers": "electrons"}, "method": {"name": "Boltzmann equation at a constant relaxation time, on r²SCAN's bands with spin–orbit coupling", "program": "The DFT code and BoltzTraP2 26.3.1", "known_error": "In our only tests with gaps over 1 eV in r²SCAN, on three oxides and TiCoSb, whose gaps reach 2.2 eV, it fell short of all 14 measured coefficients, typically by a third."}, "notes": ["BoltzTraP2 interpolated the bands from 137 k-points that symmetry leaves distinct, and misses further points near the edges by about 1 meV.", "Each mass is that of one parabolic band with as many electrons and the same conductivity or Seebeck coefficient.", "The values without an axis are for grains of all orientations side by side.", "While one sign of carrier conducts, the coefficient depends on how the relaxation time changes with energy, and not on its length. The second set of values has scattering in proportion to the density of states, which in doped crystals missed measurements by more, nearly always falling short, and sometimes had the wrong sign.", "The highest power factor is sought among the dopings of 10¹⁷ to 10²¹ per cm³ that give the coefficient the carriers' own sign, and leave the Fermi level within 0.5 eV of the gap.", "Doping only moves the Fermi level in the static crystal's bands, which is crude at 10²¹ per cm³. Phonon drag and polarons are left out, and whether the crystal can be so doped or so heated isn't calculated.", "The remaining notes are on the crystal's structure and ground state.", "The gap of an oxide of Zn, Cd, In or tetravalent Sn in r²SCAN is often half the real one."], "caution": "Some of these results are doubtful; see the notes after them.", "structure": {"cell": {"a": 3.092, "c": 5.162}, "sites": [["Mg", "1a", 0, 0, 0], ["Zn", "1b", "1/3", "2/3", 0.4734], ["O", "1b", "1/3", "2/3", 0.834], ["O", "1c", "2/3", "1/3", 0.2823]], "relaxed_in": "r²SCAN", "starting_structure": "a calculated one from the Alexandria database"}, "values": {"net_doping_per_cm3": [1e+18, 1e+19, 1e+20, 1e+21], "seebeck_coefficient_microvolt_per_K": {"300 K": [-333, -151, -42, null], "600 K": [-423, -232, -81, null], "900 K": [-478, -283, -116, null]}, "seebeck_coefficient_with_scattering_by_density_of_states_microvolt_per_K": {"300 K": [-283, -112, -22, null], "600 K": [-372, -184, -47, null], "900 K": [-424, -231, -72, null]}, "seebeck_coefficient_by_axis_microvolt_per_K": {"a": {"300 K": [-333, -151, -42, null], "600 K": [-423, -232, -81, null], "900 K": [-478, -283, -116, null]}, "c": {"300 K": [-333, -151, -42, null], "600 K": [-424, -232, -81, null], "900 K": [-478, -284, -116, null]}}, "conductivity_over_relaxation_time_1e18_per_ohm_m_s": {"300 K": [0.096, 0.94, 8.4, null], "600 K": [0.092, 0.91, 8.2, null], "900 K": [0.088, 0.87, 8.0, null]}, "conductivity_over_relaxation_time_by_axis_1e18_per_ohm_m_s": {"a": {"300 K": [0.094, 0.92, 8.2, null], "600 K": [0.09, 0.89, 8.0, null], "900 K": [0.086, 0.85, 7.8, null]}, "c": {"300 K": [0.1, 0.98, 8.7, null], "600 K": [0.096, 0.94, 8.6, null], "900 K": [0.092, 0.91, 8.4, null]}}, "fermi_level_above_the_conduction_band_bottom_eV": {"300 K": [-0.03, 0.05, 0.25, null], "600 K": [-0.12, 0.01, 0.24, null], "900 K": [-0.24, -0.05, 0.22, null]}, "conductivity_mass_in_electron_masses": {"300 K": [0.29, 0.3, 0.34, null], "600 K": [0.31, 0.31, 0.34, null], "900 K": [0.32, 0.32, 0.35, null]}, "seebeck_mass_in_electron_masses": {"300 K": [0.28, 0.29, 0.3, null], "600 K": [0.29, 0.29, 0.3, null], "900 K": [0.3, 0.3, 0.31, null]}, "highest_power_factor_over_relaxation_time_1e10_W_per_m_K2_s": {"300 K": 2.2, "600 K": 6.0, "900 K": 11}, "doping_at_that_power_factor_per_cm3": {"300 K": 1e+19, "600 K": 4e+19, "900 K": 7e+19}, "seebeck_coefficient_at_that_power_factor_microvolt_per_K": {"300 K": -131, "600 K": -132, "900 K": -134}, "gap_of_these_bands_eV": 2.48}, "ground_state": {"method": "r²SCAN", "program": "dft", "energy_above_hull_meV_per_atom": 89, "magnetic_order": "none"}, "notes_on_the_results": {"notes": ["The bands have a gap of 2.48 eV, against a gap of 2.49 eV without spin–orbit coupling.", "Within 0.3 eV of their bottom, the conduction bands have minima at Γ (one valley).", "A null Seebeck coefficient at one doping is where the Fermi level would lie over 0.5 eV beyond the gap, which wasn't calculated.", "The remaining notes are on the crystal's structure and ground state.", "Another structure of this formula, one from the Materials Project in space group R-3m, lies 39 meV per atom below the crystal."]}, "run_times": {"this_property": ["r²SCAN+SOC single point with band energies, 3 runs (4 atoms, 243 k-points): from 7 s (bands at 35 k-points) to 10 s (bands at 107 k-points) on 4 vCPUs (AMD EPYC), summing to 24 s.", "BoltzTraP2, band interpolation and Boltzmann transport (4 atoms, 12 bands, 137 irreducible k-points): 19 s on 4 vCPUs (AMD EPYC).", "BoltzTraP2, band interpolation and search for valleys (4 atoms, 12 bands, 137 irreducible k-points): 7 s on 4 vCPUs (AMD EPYC).", "Together these used 3.3 vCPU-minutes."]}}